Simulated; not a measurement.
{"formula": "Cs3Tl2MgBr9", "space_group": "P-3m1", "property": "electric field gradients and quadrupole couplings", "method": {"name": "r²SCAN+rVV10", "program": "dft", "known_error": "These runs use's own PAW data, which differ from the ground state's."}, "notes": ["The gradients are for atoms at rest. Vzz is the tensor's principal value of largest size. A coupling is the size of eQVzz/h, for the isotope's tabulated quadrupole moment Q (Stone, IAEA, INDC(NDS)-0833, 2021). A site's number counts its element's sites in the structure's order.", "Spin–orbit coupling is left out, which can move the gradients at and beside Tl. In our tests it moved some heavy elements' by next to nothing, and Bi's in Bi₂Se₃ by over half.", "We haven't compared a gradient at Tl with measurement, so the known error doesn't cover it."], "caution": "Some of these results are doubtful; see the notes after them.", "values": {"sites": {"Cs1": {"Vzz_1e21_V_per_m2": -0.8, "asymmetry": 0.0, "isotope": "133Cs", "quadrupole_coupling_size_MHz": 0.067, "highest_NQR_line_MHz": 0.014}, "Cs2": {"Vzz_1e21_V_per_m2": 0.51, "asymmetry": 0.0, "isotope": "133Cs", "quadrupole_coupling_size_MHz": 0.042, "highest_NQR_line_MHz": 0.009}, "Tl": {"Vzz_1e21_V_per_m2": 1.69, "asymmetry": 0.0}, "Mg": {"Vzz_1e21_V_per_m2": 0.07, "asymmetry": 0.0, "isotope": "25Mg", "quadrupole_coupling_size_MHz": 0.333, "highest_NQR_line_MHz": 0.1}, "Br1": {"Vzz_1e21_V_per_m2": 34.9, "asymmetry": 0.01, "Vzz_axis": "towards a neighbouring Tl", "isotope": "79Br", "quadrupole_coupling_size_MHz": 261, "highest_NQR_line_MHz": 130}, "Br2": {"Vzz_1e21_V_per_m2": 23.4, "asymmetry": 0.01, "Vzz_axis": "along its bonds to Mg and Tl", "isotope": "79Br", "quadrupole_coupling_size_MHz": 175, "highest_NQR_line_MHz": 87.3}}}, "structure": {"cell": {"a": 7.931, "c": 9.722}, "sites": [["Cs", "1a", 0, 0, 0], ["Cs", "2d", "1/3", "2/3", 0.3399], ["Tl", "2d", "1/3", "2/3", 0.8288], ["Mg", "1b", 0, 0, 0.5], ["Br", "3e", 0.5, 0, 0], ["Br", "6i", 0.1589, 0.8411, 0.657]], "relaxed_in": "r²SCAN+rVV10", "starting_structure": "a calculated one from the Alexandria database"}, "ground_state": {"method": "r²SCAN+rVV10", "program": "dft", "energy_above_hull_meV_per_atom": 45, "magnetic_order": "none"}, "notes_on_the_results": {"notes": ["By Löwdin's projections in the DFT code, Br1's p orbital along the axis of Vzz holds 1.55 electrons, and the two across it 1.88 each on average; Br2's p orbital along the axis of Vzz holds 1.72 electrons, and the two across it 1.89 each on average. These counts move charge from anions to cations, so they compare only between sites with like neighbours, and to about 0.03 electron. In our tests such counts followed large changes of a gradient, but not always those of about 10%.", "At Cs1, Cs2, Tl and Mg, a coarser mesh of k-points may change the gradient by up to a quarter, or by 0.04 × 10²¹ V/m² where it is small.", "The remaining notes are on the crystal's structure and ground state.", "The ground state's bands, in r²SCAN+rVV10, touch or overlap only slightly, and that functional can close a real gap."]}, "run_times": {"this_property": ["r²SCAN+rVV10 single point with electric field gradients (15 atoms, 448 k-points): 72 s on 4 vCPUs (Intel Xeon).", "r²SCAN+rVV10 single point with electric field gradients on a coarser k-mesh as a check (15 atoms, 240 k-points): 32 s on 4 vCPUs (Intel Xeon).", "r²SCAN+rVV10 single point (15 atoms, 100 k-points): 63 s on 4 vCPUs (Intel Xeon).", "Together these used 11 vCPU-minutes."]}}